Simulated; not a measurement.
{"material": "amorphous SiO₂/largely crystalline HfO₂ with an oxide layer of 75% Al and 25% Sr", "family": "dipole layers between amorphous silica and largely crystalline hafnia", "design": {"dopant": "Al", "codopant": "Sr", "share": 25}, "added_cations_1e14_per_cm2": {"Al": 5.44, "Sr": 1.81}, "method": "Learned potentials made this structure. NEP89 quenched the two films, and PET-MAD relaxed them, and then, with every mass set to 25 u, melted the middle of the stack at 5000 K, held it at 3200 K for 4.5 ps, cooled it to 1400 K in 9 ps and then to 100 K, and relaxed it. r²SCAN at 500 eV (PAW, Γ point, dipole correction) then relaxed it for up to 12 steps, towards 0.12 eV/Å. Atoms tagged 0 stayed where the potentials put them, and those tagged 2 moved as one body. The undoped stacks' and crystalline oxides' values were calculated beforehand in the DFT code, with the same PAW files. A threshold shift is the vacuum step of a blank, which is the same stack with a layer of HfO₂, less this stack's.", "check_against_measurements": "This method missed its check: for six elements, differences between mean shifts were 0.32 V off, where 0.25 was allowed and predicting no change gives 0.44. That supports a large change's direction, and not its size. The other quantities are unchecked. Measured with Al alone, in other stacks: +40 mV for each 10¹⁴/cm² (Suarez-Segovia et al., IEEE Electron Device Letters), and +0.12 V for 0.56 nm of its oxide (Zheng et al., IEEE Transactions on Electron Devices, 2022). Measured with Sr alone, in other stacks: the most negative of five caps of unknown dose (Kirsch et al., Applied Physics Letters, 2008), whose shifts were 0.25 to 0.6 V in size (Sivasubramani et al., VLSI Symposium 2007).", "limits": "There is no silicon channel, gate metal or fixed charge, and the layer was put at the interface by hand. The potentials have no explicit long-range electrostatics. PET-MAD's energies favour large dipoles more than r²SCAN's do, so it probably exaggerates differences between layers. The slab's free faces can set its gap. The melt's height is fixed by an assumed volume for each oxide, which the added thickness mostly repeats.", "note": "This is one small glass. Its step scatters from glass to glass by 0.6 to 1.2 V, depending on the layer, so only the mean of many is a prediction. A state's shares are as the DFT code divides it among the atoms, and another division would give other shares.", "zero_of_the_shifts": "The blank only adds HfO₂ to HfO₂, which should shift nothing, yet its vacuum step lies 0.26 ± 0.05 V from that of the stack with no layer, for an unknown cause. So the zero of these shifts is unsure by about that much, and those from the blank were mostly more negative than the measured ones. This layer's mean shift is negative from the blank and positive from the stack with no layer, so the calculation doesn't show which way it moves a threshold.", "threshold_shift_of_all_cells_V": {"mean": -0.218, "standard_error": 0.081, "cells": 128, "mean_from_the_stack_with_no_layer": 0.046}, "r2SCAN": {"vacuum_step_hafnia_less_silica_eV": -0.809, "slab_gap_eV": 4.175, "highest_filled_state_shares": {"O": 0.95, "Si": 0.0, "Hf": 0.05, "Sr": 0.0, "Al": 0.0}, "lowest_empty_state_shares": {"O": 0.4, "Si": 0.0, "Hf": 0.6, "Sr": 0.0, "Al": 0.0}, "threshold_shift_V": -0.141, "largest_force_left_eV_per_angstrom": 0.363, "dopants": {"Al": {"effective_coordination_number": 4.26, "oxygen_bond_angstrom": 1.797, "share_of_its_oxygens_on_Si": 0.39, "share_of_its_oxygens_on_Hf": 0.57}, "Sr": {"effective_coordination_number": 4.53, "oxygen_bond_angstrom": 2.55, "share_of_its_oxygens_on_Si": 0.64, "share_of_its_oxygens_on_Hf": 0.27}}, "Si_O_Si_bridges": 43, "oxygens_on_one_Si": 11, "O_O_bonds": 0}, "structure_from_the_learned_potentials": {"cell_angstrom": [10.5, 10.5, 29.0], "elements": "O O O O Si O O Si O O O Si O O Si O O Si O O O O O O O O O O Si O Si O Si O O Si O Si O O O O Si O Si O O Si O O Si Si Si O O Si O O O O O Si Si O Si Si O Si Si Si O O O O O O O O O O Hf Hf Hf Hf Hf O Hf O O Hf Hf O O O O O O O O Hf O O O Hf Hf O Hf O O Hf Hf O Hf O O Hf O O O O O O Hf O O Hf Hf Hf O O Hf Hf Hf O Hf O O O O O O O O O O O Sr Al O O O Al Al O Al O Al O O Al O O Sr", "tags": "0100001010110000100011001011011001110111011010101010100011111110001101102121212122212111221212222211221212211112222121111221121121112222111112211111111111111111111", "positions_angstrom": [[1.927, 1.31, 7.863], [8.255, 8.467, 12.608], [3.949, 4.829, 6.092], [0.362, 1.265, 5.742], [1.901, 1.433, 6.23], [4.692, 8.739, 5.608], [6.114, 6.745, 12.226], [2.369, 4.428, 6.222], [1.532, 0.997, 12.22], [0.579, 6.617, 7.666], [0.901, 5.957, 12.036], [4.802, 6.126, 12.987], [9.398, 4.539, 7.443], [5.057, 4.369, 8.292], [8.849, 8.543, 6.287], [2.846, 0.21, 5.716], [3.384, 2.464, 14.743], [0.757, 1.27, 8.979], [10.086, 7.746, 5.566], [2.122, 8.178, 6.087], [0.108, 9.417, 12.167], [8.456, 5.762, 12.215], [7.41, 8.107, 5.654], [7.438, 3.297, 8.668], [5.524, 2.526, 10.12], [5.612, 6.641, 6.901], [4.618, 8.007, 9.849], [2.157, 6.975, 9.974], [5.364, 5.053, 6.862], [0.312, 3.356, 12.359], [4.474, 1.412, 10.674], [6.166, 9.104, 7.726], [8.04, 3.655, 7.191], [2.577, 3.643, 12.189], [0.147, 5.118, 9.767], [8.801, 8.156, 9.495], [9.86, 1.13, 8.175], [1.366, 10.098, 11.388], [2.946, 1.899, 10.365], [0.57, 2.452, 10.084], [2.357, 2.89, 5.668], [8.62, 9.587, 10.262], [7.229, 6.19, 11.218], [6.804, 4.389, 6.38], [1.646, 2.418, 11.388], [1.598, 4.3, 7.677], [4.637, 1.592, 12.274], [5.981, 8.136, 6.418], [8.667, 0.696, 12.408], [1.528, 5.65, 5.467], [6.744, 2.394, 15.761], [9.491, 1.085, 6.588], [6.084, 3.8, 9.4], [8.904, 10.156, 6.136], [3.611, 9.394, 7.914], [0.962, 7.053, 6.148], [7.398, 2.431, 14.258], [10.151, 7.588, 10.188], [7.606, 7.137, 9.953], [0.962, 10.401, 9.847], [6.666, 4.796, 10.549], [8.991, 9.675, 11.876], [3.319, 7.743, 10.82], [8.875, 8.168, 7.862], [4.966, 9.235, 8.805], [0.256, 5.11, 8.181], [3.627, 6.746, 12.048], [1.278, 4.589, 12.838], [3.306, 9.262, 6.314], [0.727, 6.453, 10.522], [4.964, 0.063, 9.818], [8.444, 2.309, 6.368], [2.578, 6.577, 23.471], [6.438, 0.866, 16.104], [2.574, 1.328, 23.474], [2.578, 4.602, 16.745], [6.076, 9.017, 23.53], [7.639, 5.912, 17.616], [4.323, 1.367, 21.52], [9.598, 0.098, 19.949], [9.577, 5.206, 22.0], [4.326, 2.621, 23.104], [0.828, 7.869, 23.101], [9.2, 6.605, 16.34], [7.825, 7.87, 23.101], [3.678, 8.327, 18.619], [0.616, 6.517, 19.35], [8.37, 9.969, 14.906], [7.826, 1.37, 21.519], [0.827, 2.619, 23.102], [1.024, 1.17, 19.21], [2.577, 9.018, 23.533], [2.309, 2.672, 19.576], [0.828, 4.091, 21.713], [0.822, 1.369, 21.518], [2.577, 3.769, 23.531], [9.575, 6.574, 23.472], [7.824, 6.62, 21.517], [4.363, 3.622, 18.396], [5.866, 6.97, 15.979], [6.075, 6.576, 23.471], [9.577, 3.765, 23.525], [7.956, 10.458, 18.022], [2.579, 10.456, 22.005], [3.308, 2.83, 16.652], [6.076, 1.328, 23.474], [6.076, 5.206, 22.0], [9.578, 7.931, 19.389], [9.592, 5.406, 19.825], [7.757, 6.851, 19.458], [4.121, 1.972, 19.561], [7.826, 9.343, 21.714], [6.076, 10.456, 22.004], [9.577, 9.014, 23.525], [6.077, 3.768, 23.528], [6.231, 4.186, 18.007], [4.324, 6.618, 21.514], [2.661, 0.178, 19.928], [9.646, 2.337, 18.745], [4.145, 0.956, 17.813], [5.94, 0.231, 19.856], [4.326, 4.091, 21.714], [4.326, 7.868, 23.102], [5.984, 8.852, 16.646], [7.557, 6.593, 14.962], [7.827, 2.621, 23.102], [9.982, 2.719, 16.75], [4.355, 6.623, 19.307], [4.326, 9.341, 21.715], [6.49, 2.766, 19.388], [7.938, 1.418, 19.402], [5.06, 9.678, 18.369], [9.578, 10.456, 22.002], [0.83, 9.342, 21.715], [2.577, 5.206, 22.001], [7.826, 4.093, 21.712], [6.146, 5.447, 19.831], [0.644, 6.615, 17.264], [6.184, 8.018, 19.285], [0.448, 10.173, 17.803], [7.812, 2.985, 16.92], [9.577, 1.324, 23.474], [0.825, 6.617, 21.517], [2.519, 5.852, 19.771], [10.096, 4.621, 16.188], [1.53, 5.034, 14.316], [8.536, 3.141, 11.661], [8.606, 7.038, 13.517], [4.695, 6.824, 14.456], [5.53, 3.424, 16.135], [2.673, 9.134, 11.407], [7.458, 9.904, 16.374], [4.045, 2.975, 13.223], [9.993, 7.181, 14.613], [9.479, 9.476, 18.452], [8.829, 8.46, 16.982], [8.482, 1.024, 14.154], [5.02, 5.987, 17.467], [1.367, 2.099, 17.158], [1.253, 5.325, 16.01], [4.868, 4.534, 13.115], [9.846, 1.579, 15.155], [0.282, 9.761, 15.42]]}, "structure_after_r2SCAN": {"cell_angstrom": [10.5, 10.5, 29.0], "elements": "O O O O Si O O Si O O O Si O O Si O O Si O O O O O O O O O O Si O Si O Si O O Si O Si O O O O Si O Si O O Si O O Si Si Si O O Si O O O O O Si Si O Si Si O Si Si Si O O O O O O O O O O Hf Hf Hf Hf Hf O Hf O O Hf Hf O O O O O O O O Hf O O O Hf Hf O Hf O O Hf Hf O Hf O O Hf O O O O O O Hf O O Hf Hf Hf O O Hf Hf Hf O Hf O O O O O O O O O O O Sr Al O O O Al Al O Al O Al O O Al O O Sr", "tags": "0100001010110000100011001011011001110111011010101010100011111110001101102121212122212111221212222211221212211112222121111221121121112222111112211111111111111111111", "positions_angstrom": [[1.927, 1.31, 7.863], [8.319, 8.26, 12.441], [3.949, 4.829, 6.092], [0.362, 1.265, 5.742], [1.901, 1.433, 6.23], [4.692, 8.739, 5.608], [6.18, 6.733, 12.156], [2.369, 4.428, 6.222], [1.575, 0.898, 12.22], [0.579, 6.617, 7.666], [0.995, 5.882, 12.011], [4.879, 6.104, 12.909], [9.398, 4.539, 7.443], [5.057, 4.369, 8.292], [8.849, 8.543, 6.287], [2.846, 0.21, 5.716], [3.635, 2.477, 14.723], [0.757, 1.27, 8.979], [10.086, 7.746, 5.566], [2.122, 8.178, 6.087], [0.164, 9.313, 12.116], [8.519, 5.629, 12.126], [7.41, 8.107, 5.654], [7.438, 3.297, 8.668], [5.483, 2.468, 10.008], [5.612, 6.641, 6.901], [4.634, 7.956, 9.788], [2.188, 6.895, 9.923], [5.364, 5.053, 6.862], [0.526, 3.303, 12.453], [4.53, 1.349, 10.669], [6.166, 9.104, 7.726], [8.04, 3.655, 7.191], [2.759, 3.579, 12.075], [0.162, 5.066, 9.762], [8.831, 8.07, 9.474], [9.86, 1.13, 8.175], [1.398, 10.034, 11.331], [2.982, 1.744, 10.38], [0.626, 2.415, 10.13], [2.357, 2.89, 5.668], [8.65, 9.508, 10.208], [7.28, 6.1, 11.172], [6.804, 4.389, 6.38], [1.733, 2.337, 11.412], [1.598, 4.3, 7.677], [4.773, 1.561, 12.251], [5.981, 8.136, 6.418], [8.659, 0.484, 12.408], [1.528, 5.65, 5.467], [7.241, 2.241, 15.487], [9.491, 1.085, 6.588], [6.079, 3.771, 9.392], [8.904, 10.156, 6.136], [3.611, 9.394, 7.914], [0.962, 7.053, 6.148], [7.89, 2.442, 14.024], [10.192, 7.523, 10.171], [7.665, 7.002, 9.874], [0.956, 10.371, 9.813], [6.628, 4.724, 10.573], [9.035, 9.529, 11.812], [3.351, 7.672, 10.754], [8.875, 8.168, 7.862], [4.966, 9.235, 8.805], [0.256, 5.11, 8.181], [3.68, 6.665, 11.969], [1.534, 4.556, 12.789], [3.306, 9.262, 6.314], [0.766, 6.388, 10.508], [5.023, -0.003, 9.851], [8.444, 2.309, 6.368], [3.179, 6.179, 23.137], [7.204, 0.618, 15.474], [3.175, 0.93, 23.14], [2.866, 4.362, 16.84], [6.677, 8.619, 23.196], [8.312, 5.426, 17.506], [4.924, 0.969, 21.186], [10.197, -0.255, 19.618], [10.178, 4.808, 21.666], [4.927, 2.223, 22.77], [1.428, 7.471, 22.767], [9.591, 6.242, 16.106], [8.426, 7.472, 22.767], [4.026, 7.621, 18.252], [1.186, 6.179, 19.07], [8.851, 9.446, 14.78], [8.426, 0.972, 21.185], [1.427, 2.221, 22.768], [1.65, 0.7, 18.79], [3.178, 8.62, 23.199], [3.016, 2.151, 18.996], [1.429, 3.693, 21.379], [1.423, 0.971, 21.184], [3.178, 3.371, 23.197], [10.176, 6.176, 23.138], [8.424, 6.222, 21.183], [4.955, 3.552, 18.33], [6.093, 6.945, 15.74], [6.675, 6.178, 23.137], [10.177, 3.367, 23.191], [8.614, 10.269, 17.671], [3.18, 10.058, 21.671], [3.709, 2.625, 16.668], [6.677, 0.93, 23.14], [6.677, 4.808, 21.666], [10.167, 7.607, 19.232], [10.234, 5.029, 19.513], [8.263, 6.648, 19.142], [4.952, 1.697, 19.263], [8.427, 8.945, 21.38], [6.677, 10.058, 21.67], [10.178, 8.616, 23.191], [6.678, 3.37, 23.194], [6.878, 3.925, 17.739], [4.925, 6.22, 21.18], [3.36, -0.396, 19.492], [10.268, 2.007, 18.452], [4.843, 0.698, 17.541], [6.479, -0.114, 19.554], [4.927, 3.693, 21.38], [4.927, 7.47, 22.768], [6.261, 8.775, 16.554], [7.769, 6.422, 14.849], [8.428, 2.223, 22.768], [10.494, 2.402, 16.452], [4.826, 5.974, 18.962], [4.927, 8.943, 21.381], [7.075, 2.421, 19.088], [8.584, 1.117, 19.099], [5.202, 9.256, 18.39], [10.179, 10.058, 21.668], [1.431, 8.944, 21.381], [3.178, 4.808, 21.667], [8.427, 3.694, 21.378], [6.761, 5.106, 19.543], [1.017, 6.406, 16.953], [6.569, 7.667, 19.038], [0.992, 9.689, 17.463], [8.327, 2.708, 16.672], [10.178, 0.926, 23.14], [1.426, 6.219, 21.183], [3.024, 5.314, 19.543], [10.577, 4.316, 15.859], [2.099, 5.068, 14.18], [8.682, 3.036, 11.786], [8.771, 6.904, 13.394], [4.76, 6.849, 14.357], [5.964, 3.06, 16.013], [2.699, 9.056, 11.356], [7.885, 9.54, 16.237], [4.209, 2.964, 13.177], [10.224, 6.944, 14.374], [10.01, 9.09, 18.191], [8.988, 7.96, 17.038], [8.611, 0.638, 14.184], [5.678, 5.638, 17.092], [1.84, 1.639, 16.819], [1.707, 5.102, 15.862], [5.012, 4.521, 13.077], [10.128, 1.187, 14.991], [0.74, 9.428, 14.994]]}, "run_times": ["melt and quench of 2 cells with the learned potential PET-MAD, 64 runs (163 atoms): 3,071 to 5,896 s each on 4 vCPUs (AMD EPYC, Intel Xeon).", "r²SCAN relaxation, 128 runs (163 atoms): 116 to 960 s each on 16 vCPUs (AMD EPYC, Intel Xeon).", "HSE06 single point, 4 runs (163 atoms): 497 to 855 s each on 16 vCPUs (AMD EPYC, Intel Xeon)."]}